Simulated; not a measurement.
{"series": "Ions by the loss of Me from MMe3(O2CH), in the gas", "what_changes": "the central atom, M", "about": "These values are gathered from the members' own records, and the series may have further members that aren't given here. A pair of members is compared in the methods that have both. The methods disagree on it if two put it in opposite orders, each by more than any stated margin, and it's otherwise too close to tell if one is within that margin. Signs are counted likewise. A percentage is null where the mean size is within the margin. Agreement between methods doesn't show that they're right.", "quantities": [{"quantity": "the threshold at 0 K of dissociative attachment, with the electron on what is lost, in eV", "methods_and_checks": ["A threshold is the least energy that an electron has to bring for the parts at rest, with no barrier or resonance calculated, and a negative one means that the step gives out energy. Single points in PySCF, in a triple-zeta basis with diffuse functions (quadruple zeta for CCSD(T)), on ωB97X-D3(BJ) structures, with a shared spin–orbit shift and, unless the value is vertical, zero-point energy. A member may never have been made. Each ion has the lowest form that any start reached. Other isomers weren't searched for, and may lie lower. Thresholds of attachment aren't checked against measurements."], "members": [{"member": "e⁻ + SiMe3(O2CH) → SiMe2(O2CH) + CH3⁻", "ωB97M-V": 3.91, "PBE0-D3(BJ)": 3.9, "r²SCAN-D4": 3.78, "B2GP-PLYP-D3(BJ)": 3.96, "CCSD(T)": 3.89}, {"member": "e⁻ + GeMe3(O2CH) → GeMe2(O2CH) + CH3⁻", "ωB97M-V": 3.43, "PBE0-D3(BJ)": 3.47, "r²SCAN-D4": 3.34, "B2GP-PLYP-D3(BJ)": 3.5, "CCSD(T)": 3.49}, {"member": "e⁻ + SnMe3(O2CH) → SnMe2(O2CH) + CH3⁻", "ωB97M-V": 2.94, "PBE0-D3(BJ)": 2.96, "r²SCAN-D4": 2.81, "B2GP-PLYP-D3(BJ)": 2.98, "CCSD(T)": 2.97}], "agreement": {"margin": 0.05, "all methods": {"on_each_member's_sign": {"agree": 3, "disagree": 0}, "on_each_pair's_order": {"agree": 3, "disagree": 0}}, "PBE0-D3(BJ) against ωB97M-V": {"on_each_member's_sign": {"agree": 3, "disagree": 0}, "on_each_pair's_order": {"agree": 3, "disagree": 0}, "mean_difference": 0.0167, "mean_absolute_difference_as_percent_of_the_mean_size": 0.7, "mean_absolute_difference_in_changes_between_members_as_percent_of_their_mean_size": 5.2}, "r²SCAN-D4 against ωB97M-V": {"on_each_member's_sign": {"agree": 3, "disagree": 0}, "on_each_pair's_order": {"agree": 3, "disagree": 0}, "mean_difference": -0.117, "mean_absolute_difference_as_percent_of_the_mean_size": 3.4, "mean_absolute_difference_in_changes_between_members_as_percent_of_their_mean_size": 4.1}, "B2GP-PLYP-D3(BJ) against ωB97M-V": {"on_each_member's_sign": {"agree": 3, "disagree": 0}, "on_each_pair's_order": {"agree": 3, "disagree": 0}, "mean_difference": 0.0533, "mean_absolute_difference_as_percent_of_the_mean_size": 1.6, "mean_absolute_difference_in_changes_between_members_as_percent_of_their_mean_size": 3.1}, "CCSD(T) against ωB97M-V": {"on_each_member's_sign": {"agree": 3, "disagree": 0}, "on_each_pair's_order": {"agree": 3, "disagree": 0}, "mean_difference": 0.0233, "mean_absolute_difference_as_percent_of_the_mean_size": 1.1, "mean_absolute_difference_in_changes_between_members_as_percent_of_their_mean_size": 8.2}}}, {"quantity": "the threshold at 0 K of dissociative ionisation, in eV", "methods_and_checks": ["A threshold is the least energy that an electron has to bring for the parts at rest, with no barrier or resonance calculated, and a negative one means that the step gives out energy. Single points in PySCF, in a triple-zeta basis with diffuse functions (quadruple zeta for CCSD(T)), on ωB97X-D3(BJ) structures, with a shared spin–orbit shift and, unless the value is vertical, zero-point energy. A member may never have been made. Each ion has the lowest form that any start reached. Other isomers weren't searched for, and may lie lower. The check that follows covers only the members that are marked as within it. On 16 measured thresholds of dissociative ionisation (of halomethanes, three hydrides and three carbonyls), ωB97M-V is off by a mean of 0.25 eV (2.1%), which passes the limit of 3% that was set beforehand, as do its trends."], "members": [{"member": "e⁻ + SiMe3(O2CH) → SiMe2(O2CH)⁺ + CH3 + 2 e⁻", "ωB97M-V": 9.6, "PBE0-D3(BJ)": 9.57, "r²SCAN-D4": 9.46, "B2GP-PLYP-D3(BJ)": 9.61, "CCSD(T)": 9.68}, {"member": "e⁻ + GeMe3(O2CH) → GeMe2(O2CH)⁺ (rearranged) + CH3 + 2 e⁻", "note": "GeMe2(O2CH)⁺ has 1 new Ge–O contact at a bonding distance (1.93 Å). So this value isn't comparable with an intact ion's.", "ωB97M-V": 9.5, "PBE0-D3(BJ)": 9.44, "r²SCAN-D4": 9.33, "B2GP-PLYP-D3(BJ)": 9.5, "CCSD(T)": 9.58}, {"member": "e⁻ + SnMe3(O2CH) → SnMe2(O2CH)⁺ + CH3 + 2 e⁻", "ωB97M-V": 9.12, "PBE0-D3(BJ)": 9.03, "r²SCAN-D4": 8.9, "B2GP-PLYP-D3(BJ)": 9.07, "CCSD(T)": 9.15}], "agreement": {"margin": 0.05, "all methods": {"on_each_member's_sign": {"agree": 3, "disagree": 0}, "on_each_pair's_order": {"agree": 3, "disagree": 0}}, "PBE0-D3(BJ) against ωB97M-V": {"on_each_member's_sign": {"agree": 3, "disagree": 0}, "on_each_pair's_order": {"agree": 3, "disagree": 0}, "mean_difference": -0.06, "mean_absolute_difference_as_percent_of_the_mean_size": 0.6, "mean_absolute_difference_in_changes_between_members_as_percent_of_their_mean_size": 12.5}, "r²SCAN-D4 against ωB97M-V": {"on_each_member's_sign": {"agree": 3, "disagree": 0}, "on_each_pair's_order": {"agree": 3, "disagree": 0}, "mean_difference": -0.177, "mean_absolute_difference_as_percent_of_the_mean_size": 1.9, "mean_absolute_difference_in_changes_between_members_as_percent_of_their_mean_size": 16.7}, "B2GP-PLYP-D3(BJ) against ωB97M-V": {"on_each_member's_sign": {"agree": 3, "disagree": 0}, "on_each_pair's_order": {"agree": 3, "disagree": 0}, "mean_difference": -0.0133, "mean_absolute_difference_as_percent_of_the_mean_size": 0.2, "mean_absolute_difference_in_changes_between_members_as_percent_of_their_mean_size": 12.5}, "CCSD(T) against ωB97M-V": {"on_each_member's_sign": {"agree": 3, "disagree": 0}, "on_each_pair's_order": {"agree": 3, "disagree": 0}, "mean_difference": 0.0633, "mean_absolute_difference_as_percent_of_the_mean_size": 0.7, "mean_absolute_difference_in_changes_between_members_as_percent_of_their_mean_size": 10.4}}}, {"quantity": "the threshold at 0 K of dissociative attachment, with the electron on what remains, in eV", "methods_and_checks": ["A threshold is the least energy that an electron has to bring for the parts at rest, with no barrier or resonance calculated, and a negative one means that the step gives out energy. Single points in PySCF, in a triple-zeta basis with diffuse functions (quadruple zeta for CCSD(T)), on ωB97X-D3(BJ) structures, with a shared spin–orbit shift and, unless the value is vertical, zero-point energy. A member may never have been made. Each ion has the lowest form that any start reached. Other isomers weren't searched for, and may lie lower. Thresholds of attachment aren't checked against measurements."], "members": [{"member": "e⁻ + SiMe3(O2CH) → SiMe2(O2CH)⁻ (rearranged) + CH3", "note": "SiMe2(O2CH)⁻ has 1 stretched or broken Si–O bond (3.92 Å). So this value isn't comparable with an intact ion's.", "ωB97M-V": 2.49, "PBE0-D3(BJ)": 2.45, "r²SCAN-D4": 2.35, "B2GP-PLYP-D3(BJ)": 2.48, "CCSD(T)": 2.45}, {"member": "e⁻ + GeMe3(O2CH) → GeMe2(O2CH)⁻ + CH3", "ωB97M-V": 1.37, "PBE0-D3(BJ)": 1.38, "r²SCAN-D4": 1.2, "B2GP-PLYP-D3(BJ)": 1.4, "CCSD(T)": 1.42}, {"member": "e⁻ + SnMe3(O2CH) → SnMe2(O2CH)⁻ + CH3", "ωB97M-V": 0.69, "PBE0-D3(BJ)": 0.67, "r²SCAN-D4": 0.46, "B2GP-PLYP-D3(BJ)": 0.61, "CCSD(T)": 0.66}], "agreement": {"margin": 0.05, "all methods": {"on_each_member's_sign": {"agree": 3, "disagree": 0}, "on_each_pair's_order": {"agree": 3, "disagree": 0}}, "PBE0-D3(BJ) against ωB97M-V": {"on_each_member's_sign": {"agree": 3, "disagree": 0}, "on_each_pair's_order": {"agree": 3, "disagree": 0}, "mean_difference": -0.0167, "mean_absolute_difference_as_percent_of_the_mean_size": 1.5, "mean_absolute_difference_in_changes_between_members_as_percent_of_their_mean_size": 2.8}, "r²SCAN-D4 against ωB97M-V": {"on_each_member's_sign": {"agree": 3, "disagree": 0}, "on_each_pair's_order": {"agree": 3, "disagree": 0}, "mean_difference": -0.18, "mean_absolute_difference_as_percent_of_the_mean_size": 11.9, "mean_absolute_difference_in_changes_between_members_as_percent_of_their_mean_size": 5.0}, "B2GP-PLYP-D3(BJ) against ωB97M-V": {"on_each_member's_sign": {"agree": 3, "disagree": 0}, "on_each_pair's_order": {"agree": 3, "disagree": 0}, "mean_difference": -0.02, "mean_absolute_difference_as_percent_of_the_mean_size": 2.6, "mean_absolute_difference_in_changes_between_members_as_percent_of_their_mean_size": 6.1}, "CCSD(T) against ωB97M-V": {"on_each_member's_sign": {"agree": 3, "disagree": 0}, "on_each_pair's_order": {"agree": 3, "disagree": 0}, "mean_difference": -0.00667, "mean_absolute_difference_as_percent_of_the_mean_size": 2.6, "mean_absolute_difference_in_changes_between_members_as_percent_of_their_mean_size": 5.0}}}]}